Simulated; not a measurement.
{"formula": "CaNiIr2Al4", "space_group": "R-3m", "property": "optical response and colour of a metal", "method": {"name": "r²SCAN", "program": "dft", "known_error": "In our tests on 21 metals, its reflectance near 633 nm missed the measured one by 4 percentage points in the median, but by 19 to 28 in copper, TiN and AuAl₂, and in an earlier test by 38 in VN."}, "notes": ["The spectrum is that of independent particles, without local fields or spin–orbit coupling. The free electrons' damping isn't calculated, but taken as 0.1 eV. The transitions between bands are smeared by 0.1 eV, and their lifetimes, which would smooth peaks and dips, are left out.", "A reflectance is a flat surface's at normal incidence, and the colour is that of its mirror reflection in daylight. They and ε are means over polarisations. The film is free-standing and has that mean ε, and the sunlight is AM1.5G. The sphere is far smaller than the wavelength, and a value for a range is a mean over photon energy. The dip is the lowest clear local minimum from 390 to 750 nm, and its place is only rough.", "These are the figures of the magnetic order that is given, and can change much with that order. The plasma energy and colour can be far off if the moments are false.", "The lowest plasmon is taken as the first energy at which ε₁ rises through zero with an ε₂ under 2, or under 5 if that zero is sharp. The strongest peak of energy loss can lie far higher. Over 8 eV ε₁ often grazes zero, so the plasmon can be many eV wide, and another zero could have counted. Its energy hasn't been tested against measurement."], "caution": "The crystal's structure or ground state is in some doubt; see the notes after the results.", "structure": {"cell": {"a": 4.173, "c": 26.45}, "sites": [["Ca", "3a", 0, 0, 0], ["Ni", "3b", 0, 0, 0.5], ["Ir", "6c", 0, 0, 0.2318], ["Al", "6c", 0, 0, 0.1348], ["Al", "6c", 0, 0, 0.4094]], "relaxed_in": "r²SCAN", "starting_structure": "a calculated one from the Alexandria database"}, "values": {"unscreened_plasma_energy_of_free_electrons_eV": 4.27, "least_unscreened_plasma_energy_over_polarisations_eV": 1.96, "polarisation_of_plasmon_and_onset": "across c", "lowest_plasmon_eV": 17.24, "interband_onset_eV": null, "reflectance_percent": {"450 nm": 46, "550 nm": 55, "633 nm": 59, "650 nm": 59}, "permittivity_at_633_nm": {"ε1": -5.7, "ε2": 18}, "dip_in_reflectance": {"wavelength_nm": 400, "reflectance_percent": 35}, "interband_ε2": {"0.5 eV": 57, "0.75 eV": 32, "1 eV": 19, "1.25 eV": 21, "1.5 eV": 22, "2 eV": 17, "3 eV": 7.0, "5 eV": 5.3}, "plasmonic_quality_−ε1/ε2_at_633_nm": 0.32, "colour_CIELAB": {"L*": 79, "a*": 0, "b*": 10, "C*": 10}, "sunlight_absorbed_by_an_opaque_piece_percent": 42, "daylight_through_a_10_nm_film_percent": 31, "width_of_hyperbolic_range_eV": 0.0, "absorption_of_a_small_sphere_in_water_um2_per_um3": {"400 to 700 nm": 24, "700 to 1350 nm": 5.3}, "mean_interband_ε2_from_800_to_2500_nm": 27}, "ground_state": {"method": "r²SCAN", "program": "dft", "energy_above_hull_meV_per_atom": 80, "magnetic_order": "ferromagnetic", "kind_of_order_is_decided_in_this_method": false}, "notes_on_the_results": {"notes": ["The free electrons' plasma energy is 4.27 eV (5.0 across c and 2.0 along c). The plasmon is given for light polarised across c, where the crystal conducts best. That polarisation's ε₁ first rises through zero at 3.04 eV, but with an ε₂ of 7.5 that is too damped to count as a plasmon. The lowest zero that is sharp, or has little loss, is the plasmon at 17.24 eV.", "Up to 8 eV, the mean ε₂ of the transitions between bands has a local peak of 9.4 at 3.4 eV. For light polarised across c, the ε₂ of the transitions between bands is already over 1 at 0.3 eV, the lowest energy that is looked at, so no onset is given. A clear window, in which it stays under 1 just above the plasmon, is looked for only where the plasmon lies under 5 eV.", "At 633 nm, depending on the polarisation, it reflects 58% across c and 60% along c, a contrast of 2 points.", "Between 0.5 and 5 eV, a small sphere of it in water absorbs with its most prominent peak at 2.88 eV, where its cross-section for each volume is 38 μm² per μm³ and ε is −2.2 + 7.3i for the polarisation that absorbs most. By 5 eV that cross-section has risen further, to 62. The sphere's plasmon needs ε₁ near −3.5 and a small ε₂.", "From 0.77 eV to 1.79 eV, ε₁ is negative for one polarisation and positive for another, and that is the widest of several such stretches. But to count as hyperbolic it has to be larger in size than ε₂ in both, and no such range is 0.05 eV wide. Within that stretch it comes nearest at 1.02 eV, where ε is −20 + 25i across c and 11 + 13i along c.", "The remaining notes are on the crystal's structure and ground state.", "The magnetic order is undecided, since a rougher run with opposed spins, which are slight within the atomic spheres, ended near or below parallel spins and wasn't followed up. DFT often gives a metal weak moments that the real one lacks, so this one's may not be real."]}, "run_times": {"this_property": ["r²SCAN single point with independent-particle optics (8 atoms, 722 k-points, 361-point k-mesh for the optics, 100 bands, k·p interpolation between the k-points, spin-polarised): 57 s on 16 vCPUs (AMD EPYC)."]}}